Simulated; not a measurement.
{"material": "Au(111) on SiO₂(001) (α-cristobalite structure)", "family": "metal films on oxides and halides", "design": {"metal": "Au(111)", "substrate": "cristobalite-SiO2(001)"}, "interface": "Au(111) on SiO₂(001) (α-cristobalite structure)", "metal_structure": "fcc", "model": "A clean film on a clean face, at 0 K. It is strained to a common cell with at least six of its atoms to a layer, and never to a smaller one or a multiple of that, even where the two lattices match, so it usually meets the face at many different sites. The work of adhesion is the work to part them, or twice the metal's surface energy if that is less. The contact angle follows from it by the Young–Dupré equation.", "method": "r²SCAN+rVV10 with PAW at 450 eV, in the DFT code. The learned potential PET-MAD searched for the face's reconstruction and the film's placing, and DFT relaxed the lowest that it found, with the ceramic's lower half held and the film's outer layers rigid. There is no dipole correction. The ceramic's surface energy is that of the lowest reconstruction that PET-MAD found in short searches of the face's smallest cell and of larger ones, by r²SCAN+rVV10, with its own PAW datasets and a smooth cutoff centred on 540 eV. It was relaxed on the slab's top, and the underside's share was taken off, so that the value is for a slab with it on both faces. A longer search might lower it. Each material's crystal, the ceramic's surface energy, the metal's and an insulator's band edges were calculated once beforehand, and aren't among this design's timed runs. The crystals and edges are from the DFT code, and a surface energy whose method isn't given above is from the DFT code.", "check_against_measurements": {"summary": "The work of adhesion was compared with published wetting, mostly read at second hand (Harding 1970, Ogino 1973, Li 1992, Gladkikh 2015, and others). Nearly all is of liquid drops, whose works were divided by 0.78, the median ratio of the liquids' measured tensions to the calculated surface energies. On 46 pairs, changes were 0.73 J/m² off, against 0.84 for predicting none, but changes of substrate alone were no better than predicting none, and Fe, Co and Ni on silica came out about 1 J/m² too low. So the least change is supported only for a change of metal. A single contact angle, fitted to all pairs, does better, at 0.60. Pairs that reacted in the laboratory were left out, though some are allowed here, such as Ti on MgO. The angle was not scored, and the height and the barrier are unchecked. Three pairs that were found later, on Y₂O₃ and BaTiO₃, were missed by 0.4 to 0.6 J/m², and leave those figures nearly as they are. Only 16 of the listed crystals were compared, so the rest are unchecked, as are films of Sb, Bi and compounds.", "properties": {"work of adhesion": {"bar": "missed, with an error in a change of 0.73 J/m² where at most 0.45 was allowed, and 73% of signs right where 80% were needed", "least_change_taken_as_resolved": "0.8 J/m²"}}, "failed": {"a work of adhesion's change between two substrates": "an error in a change of 0.68 J/m², against a bar of 0.45 and 0.60 for predicting no change"}}, "caution": "Some of these results are doubtful; see the notes after them.", "work_of_adhesion_J_per_m2": null, "work_to_part_J_per_m2": null, "work_to_part_before_sides_relax_J_per_m2": null, "work_to_part_by_PET_MAD_J_per_m2": null, "given_back_as_sides_relax_J_per_m2": null, "contact_angle_degrees": null, "metal_surface_energy_J_per_m2": 1.22, "ceramic_surface_energy_mean_of_both_faces_J_per_m2": 0.92, "first_layer_above_highest_ceramic_atom_angstrom": 1.37, "first_layer_to_nearest_ceramic_atom": {"Au–O": {"least_angstrom": 2.21, "mean_angstrom": 2.95, "film_atoms": 10, "film_atoms_near_the_least": 3, "near_means_within_angstrom": 0.35}, "Au–Si": {"least_angstrom": 2.38, "mean_angstrom": 3.39, "film_atoms": 10, "film_atoms_near_the_least": 2, "near_means_within_angstrom": 0.35}}, "in_the_top_angstrom_of_a_cell_of_the_bare_face": "2 O and 1 Si, for the reconstruction under the film", "area_angstrom2": 71.9, "film_principal_strains": [0.0134, -0.0249], "angle_as_laid_between_film_shortest_in_plane_bond_and_face_shortest_repeat_degrees": 0.0, "k_mesh": [5, 2, 1], "electron_barrier_with_HSE06_edges_eV": 3.84, "ceramic_HSE06_gap_on_its_mesh_eV": 7.63, "barrier_range_over_the_middle_atoms_eV": 0.31, "barrier_definition": "The bulk's HSE06 conduction edge, lined up on the electrostatic potential at the slab's middle atoms, less the slab's r²SCAN+rVV10 Fermi level. The range is the span of those atoms' line-ups. That span is between single sites of a thin, relaxed slab, and isn't the mean's error. In 173 test designs the innermost atoms alone moved the mean by at most about 0.25 eV.", "bulk_HSE06_and_r2SCAN_edges_seconds_on_16_CPUs": 22, "crystals": ["SiO₂ is indexed in P41212, with a = 4.897 Å, c = 6.746 Å, as DFT relaxed it. It started from the Crystallography Open Database's entry 9009686, which PET-MAD relaxed first."], "structure_relaxed_by_PET_MAD": {"cell_angstrom": [[4.897, 0.0, 0.0], [0.0, 14.691, 0.0], [0.0, 0.0, 33.17]], "elements": ["O", "O", "O", "Si", "Si", "Si", "O", "O", "O", "O", "O", "O", "Si", "Si", "Si", "O", "O", "O", "O", "O", "O", "Si", "Si", "Si", "O", "O", "O", "O", "O", "O", "Si", "Si", "Si", "O", "O", "O", "O", "O", "O", "Si", "Si", "Si", "O", "O", "O", "O", "O", "O", "Si", "Si", "Si", "O", "O", "O", "O", "O", "O", "Si", "Si", "Si", "O", "O", "O", "O", "O", "O", "Si", "Si", "Si", "O", "O", "O", "Au", "Au", "Au", "Au", "Au", "Au", "Au", "Au", "Au", "Au", "Au", "Au", "Au", "Au", "Au", "Au", "Au", "Au", "Au", "Au", "Au", "Au", "Au", "Au", "Au", "Au", "Au", "Au", "Au", "Au", "Au", "Au", "Au", "Au", "Au", "Au", "Au", "Au", "Au", "Au"], "positions_angstrom": [[1.147, 1.602, 5.5], [1.147, 6.499, 5.5], [1.147, 11.396, 5.5], [1.541, 2.886, 6.191], [1.541, 7.783, 6.191], [1.541, 12.68, 6.191], [3.012, 3.51, 6.319], [3.012, 8.407, 6.319], [3.012, 13.304, 6.319], [0.602, 3.776, 7.143], [0.602, 8.673, 7.143], [0.602, 13.57, 7.143], [3.949, 3.969, 7.555], [3.949, 8.866, 7.555], [3.949, 13.763, 7.555], [3.718, 0.605, 7.981], [3.718, 5.502, 7.981], [3.718, 10.399, 7.981], [3.603, 3.058, 8.854], [3.603, 7.955, 8.854], [3.603, 12.852, 8.854], [3.369, 1.516, 9.265], [3.369, 6.412, 9.265], [3.369, 11.31, 9.265], [1.819, 1.313, 9.672], [1.819, 6.21, 9.672], [1.819, 11.106, 9.672], [4.269, 1.137, 10.552], [4.269, 6.034, 10.552], [4.269, 10.931, 10.552], [0.919, 0.921, 10.955], [0.919, 5.818, 10.955], [0.919, 10.715, 10.955], [1.147, 4.272, 11.356], [1.147, 9.169, 11.356], [1.147, 14.066, 11.356], [1.242, 1.832, 12.249], [1.311, 6.723, 12.232], [1.305, 11.619, 12.239], [1.424, 3.377, 12.686], [1.532, 8.266, 12.65], [1.552, 13.166, 12.624], [2.936, 3.577, 13.2], [3.063, 8.49, 13.107], [3.11, 13.417, 12.963], [0.48, 3.758, 13.942], [0.624, 8.605, 13.935], [0.658, 13.569, 13.909], [3.86, 3.907, 14.477], [3.993, 8.826, 14.388], [3.994, 13.793, 14.258], [3.728, 0.624, 14.722], [3.586, 5.419, 14.972], [3.814, 10.366, 14.822], [3.592, 2.952, 15.761], [3.663, 7.913, 15.679], [3.575, 12.88, 15.506], [3.416, 1.391, 16.114], [3.377, 6.423, 16.214], [3.413, 11.362, 16.014], [1.927, 1.092, 16.67], [1.864, 6.4, 16.79], [1.876, 11.115, 16.411], [4.369, 0.864, 17.314], [4.324, 6.008, 17.46], [4.357, 11.236, 17.327], [0.943, 0.314, 17.68], [0.947, 5.672, 17.907], [0.972, 11.775, 17.582], [1.302, 4.164, 18.226], [1.52, 11.308, 19.013], [1.039, 13.41, 17.445], [8.441, 2.25, 20.361], [6.011, 0.799, 20.017], [8.44, 5.215, 20.447], [5.98, 3.69, 20.369], [8.412, 8.093, 20.397], [5.992, 6.674, 20.132], [8.462, 11.05, 20.598], [5.944, 9.48, 20.452], [8.414, 14.08, 20.439], [5.926, 12.692, 20.679], [5.281, 2.283, 22.726], [7.698, 0.84, 22.852], [5.257, 5.186, 22.84], [7.701, 3.724, 22.832], [5.266, 8.078, 22.812], [7.696, 6.638, 22.87], [5.237, 11.042, 22.918], [7.687, 9.555, 22.894], [5.254, 14.101, 22.886], [7.709, 12.578, 22.924], [6.929, 2.255, 25.302], [4.48, 0.786, 25.302], [6.929, 5.193, 25.302], [4.48, 3.724, 25.302], [6.929, 8.131, 25.302], [4.48, 6.662, 25.302], [6.929, 11.07, 25.302], [4.48, 9.6, 25.302], [6.929, 14.008, 25.302], [4.48, 12.539, 25.302], [8.561, 2.255, 27.67], [6.112, 0.786, 27.67], [8.561, 5.193, 27.67], [6.112, 3.724, 27.67], [8.561, 8.131, 27.67], [6.112, 6.662, 27.67], [8.561, 11.07, 27.67], [6.112, 9.6, 27.67], [8.561, 14.008, 27.67], [6.112, 12.539, 27.67]]}, "structure_relaxed_by_DFT": {"cell_angstrom": [[4.897, 0.0, 0.0], [0.0, 14.691, 0.0], [0.0, 0.0, 33.17]], "elements": ["O", "O", "O", "Si", "Si", "Si", "O", "O", "O", "O", "O", "O", "Si", "Si", "Si", "O", "O", "O", "O", "O", "O", "Si", "Si", "Si", "O", "O", "O", "O", "O", "O", "Si", "Si", "Si", "O", "O", "O", "O", "O", "O", "Si", "Si", "Si", "O", "O", "O", "O", "O", "O", "Si", "Si", "Si", "O", "O", "O", "O", "O", "O", "Si", "Si", "Si", "O", "O", "O", "O", "O", "O", "Si", "Si", "Si", "O", "O", "O", "Au", "Au", "Au", "Au", "Au", "Au", "Au", "Au", "Au", "Au", "Au", "Au", "Au", "Au", "Au", "Au", "Au", "Au", "Au", "Au", "Au", "Au", "Au", "Au", "Au", "Au", "Au", "Au", "Au", "Au", "Au", "Au", "Au", "Au", "Au", "Au", "Au", "Au", "Au", "Au"], "positions_angstrom": [[1.147, 1.602, 5.5], [1.147, 6.499, 5.5], [1.147, 11.396, 5.5], [1.541, 2.886, 6.191], [1.541, 7.783, 6.191], [1.541, 12.68, 6.191], [3.012, 3.51, 6.319], [3.012, 8.407, 6.319], [3.012, 13.304, 6.319], [0.602, 3.776, 7.143], [0.602, 8.673, 7.143], [0.602, 13.57, 7.143], [3.949, 3.969, 7.555], [3.949, 8.866, 7.555], [3.949, 13.763, 7.555], [3.718, 0.605, 7.981], [3.718, 5.502, 7.981], [3.718, 10.399, 7.981], [3.603, 3.058, 8.854], [3.603, 7.955, 8.854], [3.603, 12.852, 8.854], [3.369, 1.516, 9.265], [3.369, 6.412, 9.265], [3.369, 11.31, 9.265], [1.819, 1.313, 9.672], [1.819, 6.21, 9.672], [1.819, 11.106, 9.672], [4.269, 1.137, 10.552], [4.269, 6.034, 10.552], [4.269, 10.931, 10.552], [0.919, 0.921, 10.955], [0.919, 5.818, 10.955], [0.919, 10.715, 10.955], [1.147, 4.272, 11.356], [1.147, 9.169, 11.356], [1.147, 14.066, 11.356], [1.245, 1.832, 12.247], [1.311, 6.724, 12.23], [1.303, 11.62, 12.238], [1.424, 3.377, 12.688], [1.533, 8.266, 12.653], [1.553, 13.166, 12.627], [2.939, 3.582, 13.189], [3.068, 8.488, 13.101], [3.114, 13.403, 12.963], [0.479, 3.754, 13.944], [0.624, 8.611, 13.935], [0.659, 13.58, 13.908], [3.856, 3.909, 14.476], [3.991, 8.827, 14.39], [3.993, 13.793, 14.262], [3.714, 0.625, 14.708], [3.59, 5.424, 14.96], [3.808, 10.37, 14.812], [3.564, 2.95, 15.747], [3.655, 7.915, 15.675], [3.584, 12.879, 15.51], [3.389, 1.386, 16.106], [3.369, 6.421, 16.213], [3.404, 11.36, 16.012], [1.901, 1.071, 16.641], [1.855, 6.387, 16.775], [1.857, 11.129, 16.38], [4.346, 0.875, 17.299], [4.317, 6.018, 17.454], [4.343, 11.216, 17.326], [0.917, 0.312, 17.68], [0.94, 5.665, 17.906], [0.959, 11.776, 17.567], [1.266, 4.141, 18.179], [1.536, 11.303, 18.981], [0.995, 13.405, 17.425], [8.445, 2.253, 20.337], [6.014, 0.817, 19.997], [8.444, 5.221, 20.403], [5.993, 3.694, 20.335], [8.419, 8.095, 20.34], [5.995, 6.666, 20.114], [8.489, 11.038, 20.537], [5.957, 9.463, 20.422], [8.41, 14.089, 20.398], [5.918, 12.718, 20.626], [5.283, 2.285, 22.673], [7.695, 0.838, 22.779], [5.266, 5.188, 22.75], [7.71, 3.728, 22.749], [5.259, 8.067, 22.751], [7.695, 6.639, 22.787], [5.284, 11.033, 22.813], [7.708, 9.552, 22.797], [5.253, 14.109, 22.819], [7.735, 12.578, 22.81], [6.935, 2.258, 25.156], [4.486, 0.789, 25.156], [6.935, 5.196, 25.156], [4.486, 3.727, 25.156], [6.935, 8.134, 25.156], [4.486, 6.665, 25.156], [6.935, 11.072, 25.156], [4.486, 9.603, 25.156], [6.935, 14.01, 25.156], [4.486, 12.541, 25.156], [8.567, 2.258, 27.523], [6.119, 0.789, 27.523], [8.567, 5.196, 27.523], [6.119, 3.727, 27.523], [8.567, 8.134, 27.523], [6.119, 6.665, 27.523], [8.567, 11.072, 27.523], [6.119, 9.603, 27.523], [8.567, 14.01, 27.523], [6.119, 12.541, 27.523]]}, "notes_on_the_results": {"warnings": ["The film wasn't laid on the reconstruction whose surface energy is given, but on a costlier one. On the lower one its height, its structure and any barrier could differ a good deal."], "why_null": "Values of work_of_adhesion_J_per_m2, work_to_part_J_per_m2, work_to_part_before_sides_relax_J_per_m2, work_to_part_by_PET_MAD_J_per_m2, given_back_as_sides_relax_J_per_m2 and contact_angle_degrees that aren't known to be sound are left out."}, "run_times": ["search of a film's placings with PET-MAD (112 atoms): 154 s on 16 vCPUs (AMD EPYC).", "r²SCAN+rVV10 relaxation of a slab, 5 runs (40 to 112 atoms): 28 to 496 s each on 16 vCPUs (AMD EPYC).", "r²SCAN+rVV10 levels of a slab (112 atoms): 74 s on 16 vCPUs (AMD EPYC)."]}